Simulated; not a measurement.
{"formula": "Ba2InMoO6", "space_group": "I4/mmm", "property": "lattice thermal conductivity", "of": {"temperature_K": 600}, "method": {"name": "the phonons' Boltzmann equation with three-phonon, four-phonon and isotope scattering but none by spins, and wave-like tunnelling between branches, on forces from r²SCAN+U", "program": "The DFT code, phono3py 4.13 and FourPhonon 1.3, with our own scripts for the force constants", "known_error": "Our test against measurement left out runs that failed such a check."}, "notes": ["The crystal is taken as perfectly ordered, and any mixing of its elements on one kind of site, as in a solid solution, would usually lower the conductivity, and greatly if their masses differ widely.", "An element's sites are numbered in the order in which the structure lists them.", "Wavevectors q are in the reciprocal axes of the conventional cell.", "The remaining notes are on the crystal's structure and ground state.", "The gap in r²SCAN+U may be too narrow, but a U on Mo or W can also open a gap in a crystal that is really a metal.", "r²SCAN+U can choose the wrong magnetic order, or give one to a crystal that really has none.", "A U can give moments to a compound with one d electron that really has none, as it does the metal SrVO₃, and VO₂, whose ions really pair."], "caution": "Some of these results are doubtful; see the notes after them.", "values": {"conductivity_W_per_m_K": null}, "structure": {"cell": {"a": 5.887, "c": 8.165}, "sites": [["Ba", "4d", 0, 0.5, 0.25], ["In", "2a", 0, 0, 0], ["Mo", "2b", 0, 0, 0.5], ["O", "4e", 0, 0, 0.2667], ["O", "8h", 0.2579, 0.2579, 0]], "relaxed_in": "r²SCAN+U (U = 2.7 eV on Mo)", "starting_structure": "a calculated one from the Alexandria database"}, "ground_state": {"method": "r²SCAN+U", "program": "dft", "energy_above_hull_meV_per_atom": 0, "magnetic_order": "antiferromagnetic"}, "notes_on_the_results": {"notes": ["Those differ slightly, which adds to the error of any difference between the runs, and can by itself fail a check.", "The conductivity isn't settled, since the fitted force constants miss the cubic forces by 26.0%, where the limit is 25%. That is a failure of the fit, which in a magnet or a metal can come of the electrons changing their state as the atoms move.", "Its phonons' widths are on average 8.0% of their frequencies, where we trust this perturbation theory only up to 8%. The solution itself came to 2.63 W/(m K), as a mean over directions. That and the figures below may be far off, and count as no values. In our tests, crystals that were too anharmonic mostly came out at 0.4 to 0.9 times their measured conductivities, but CuI at 4 times. The force constants were fitted to the forces in 42 randomly displaced supercells, with Born charges found by perturbation theory with PBEsol+U, on the crystal as relaxed in that, with a U of 4.38 eV on Mo.", "By direction, the solution came to 2.57 W/(m K) in the plane of a and b, and 2.75 along c.", "The forces are those of the antiferromagnetic state that was calculated, at 0 K. Its spins or orbitals then have less symmetry than the crystal, so the fit averages the force constants over their domains, and misses the harmonic forces by 7.4%. Heat that the spins carry is left out, and so is their scattering of phonons. That scattering would lower the lattice's part, above all where the spins are disordered. In our test at 300 K, MnF₂, MnO and MnTe, and NiO and Fe₂O₃ with a U, came out at 0.7 to 1.4 times their measured conductivities, but Cr₂O₃ at 3.4 times.", "The heat capacity is 2.78 MJ/(m³ K). In displacements as large as classical thermal motion's, the cubic forces are 24% of the harmonic ones. The strongest bonds set that figure, which says little of a loosely held atom. Over all the modes, most of which carry little heat, the phonons' widths are on average 8.0% of their frequencies. Four-phonon collisions make 21% of the scattering of those that carry the heat.", "Half of the heat is carried by phonons below 79 cm⁻¹, and nine tenths below 277, in a spectrum that reaches 798. Half is carried by free paths of over 4.6 nm, in modes that hold 1.7% of the heat capacity. Half is carried by phonons that are faster than 3.1 km/s, and half by those that live longer than 2.1 ps. These medians follow whichever modes still carry the heat, so more scattering can raise them.", "By frequency, in steps of 50 cm⁻¹ from zero, the shares of the heat are 25, 33, 13, 13, 4, 2, 2, 1, 0 and 1%, with 4% above 500. By branch, counted from the lowest at each wavevector, the first 6 carry 16, 16, 24, 1, 1 and 1%, and the other 24 together 41%.", "These are the 8 modes with the largest shares of the heat on this mesh of 810 wavevectors, each with its number of equivalent wavevectors, its frequency, speed and lifetime, and their joint share: branch 3 at q = (1/9, 0, 0), ×4, 38 cm⁻¹, 5.9 km/s, 16 ps, 6.6%; branch 3 at q = (1/9, 0, 1/5), ×8, 62 cm⁻¹, 5.5 km/s, 6.4 ps, 4.8%; branch 3 at q = (1/9, 1/9, 1/5), ×8, 71 cm⁻¹, 5.1 km/s, 5.2 ps, 2.9%; branch 1 at q = (1/9, 0, 0), ×4, 20 cm⁻¹, 3.2 km/s, 23 ps, 2.6%; branch 3 at q = (1/9, 1/9, 0), ×4, 53 cm⁻¹, 5.4 km/s, 7.0 ps, 2.1%; branch 1 at q = (1/9, 0, 1/5), ×8, 34 cm⁻¹, 3.1 km/s, 8.1 ps, 2.0%; branch 2 at q = (1/9, 1/9, 0), ×4, 31 cm⁻¹, 3.3 km/s, 15 ps, 1.8%; branch 1 at q = (1/9, 1/9, 1/5), ×8, 40 cm⁻¹, 3.1 km/s, 8.5 ps, 1.7%. The modes nearest Γ also stand for the longer waves that the mesh misses, so their shares, and those of the lowest frequencies, depend on the mesh. The four-phonon rates are sampled at random, so the lifetime and share of a mode that is scattered mostly that way can be far off.", "It would be 26% higher without four-phonon scattering, the same with one isotope of each element, and 1% lower by relaxation times, which treat every collision as resisting the flow. Tunnelling between modes gives 23% of it, or 0.62 W/(m K), which is left out of the shares of the heat above. Our own correction for the longest sound waves, which phono3py's mesh samples poorly, gives 9% of the conductivity. In grains of 100 nm, whose walls scatter every phonon, it is 2.33 W/(m K), or 89% as much. That includes 0.62 W/(m K) of tunnelling, which was calculated again with the walls' scattering added to the modes' widths. Of the heat in those grains, tunnelling aside, half is carried below 96 cm⁻¹ and nine tenths below 316, and the lowest three branches carry 49%. With tunnelling, the conductivity within such a grain is 2.25 W/(m K) along a, 2.25 along b and 2.51 along c. Tunnelling isn't calculated again for the mean values without four-phonon scattering and with one isotope of each element, but is held at 0.62 W/(m K).", "By the fitted force constants, the lowest optical mode at Γ is 64 cm⁻¹, moving the atoms mostly perpendicular to c, with 100% of its kinetic energy on O (100% on O2); and the lowest mode of the waves that double the cell, at the zone-boundary point q = (0, 0, 1), is 80 cm⁻¹, moving the atoms mostly along c, with 100% of its kinetic energy on Ba. A mode can be low because its atoms are heavy, so these shares needn't show which atom is held most loosely.", "At 600 K its phonons are strongly damped. Heat then also shifts their frequencies, which is left out, and can change the value by a third or more.", "A separate calculation of its harmonic spectrum, by frozen waves, found no imaginary mode at its own wavevectors."]}, "run_times": {"this_property": ["Drawing of randomly displaced supercells: 3 s on 4 vCPUs (AMD EPYC).", "r²SCAN+U single point, 46 runs (spin-polarised): from 34 s (60 atoms, 2×2×2 k-mesh) to 4.0 min (100 atoms, 12 k-points) on 16 vCPUs, summing to 65 min.", "r²SCAN+U single point, with its SCF unconverged (100 atoms, 2×2×2 k-mesh, spin-polarised): 27 min on 16 vCPUs (AMD EPYC).", "r²SCAN+U single point (100 atoms, 2×2×2 k-mesh, spin-polarised): 22 min on 32 vCPUs (AMD EPYC).", "r²SCAN+U single point (80 atoms, 4 k-points, spin-polarised): 30 min on 16 vCPUs (AMD EPYC).", "PBEsol+U single point, 4 runs (20 atoms, 32 k-points, spin-polarised): from 11 s (light settings) to 16 s on 4 vCPUs (AMD EPYC), summing to 52 s.", "PBEsol+U search for the lowest filling of the orbitals, 2 runs (20 atoms, 8 k-points, spin-polarised, light settings): 9 to 33 s each on 4 vCPUs (AMD EPYC).", "PBEsol+U relaxation, 2 runs (20 atoms, spin-polarised): 15 s (32 k-points, 8 steps) and 17 s (150 k-points, 2 steps) on 16 vCPUs (AMD EPYC).", "PBEsol+U single point with band energies, 2 runs (20 atoms, 150 k-points, spin-polarised): 16 s (bands at 15 k-points) and 18 s (bands at 59 k-points) on 16 vCPUs (AMD EPYC).", "PBEsol+U DFPT permittivity and Born charges with their ground state (20 atoms, 108 k-points, further k-points of its own for the field's response, spin-polarised): 1.9 min on 16 vCPUs (AMD EPYC).", "phono3py and FourPhonon, phonon Boltzmann transport with three-phonon scattering and randomly sampled four-phonon processes, after a fit of force constants to given forces (10 atoms, 810 three-phonon q-points): 2.7 min on 16 vCPUs (AMD EPYC).", "Together these used 46 vCPU-hours."]}}